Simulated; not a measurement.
{"material": "P-3m1 La₂O₃(0001) on Pnma NiSi(001)", "what": "A dielectric film's permittivity, and the inverse capacitance of its ideal interface, calculated in r²SCAN+rVV10", "check_against_measurements": "The interface capacitance from this method failed its check against measurements, so it is only an ideal, abrupt interface's and shouldn't be taken for a real device's. On six measured capacitors it did worse than guessing, being about 60 m²/F too low for two of amorphous Al₂O₃, for which sapphire stood in, and from 7 too low to 9 too high for the others. The permittivities were far better than guessing, but also missed the bars that were set beforehand: the static one through a few crystals with soft modes, and the electronic one narrowly.", "cell": {"method": "Both lattices are from r²SCAN+rVV10 in VASP, and the electrode is strained to fit the film. This is the pair's smallest fit, whose faces needn't be those that would grow. The learned potential PET-MAD, with D3's dispersion, relaxed 32 placings and chose the endings and how the two lie. r²SCAN+rVV10 in our DFT code then relaxed the stack to 0.01 eV/Å, within any symmetry that it nearly had, and with the electrode's last 3 Å held where that potential left it. The DFT runs have no spin. It wasn't searched for unstable modes, and nothing tests whether the two would react.", "film": {"bulk_lattice_lengths_A": [3.924, 3.924, 6.077], "atoms": 100, "thickness_between_outer_atoms_A": 22.9, "plane_at_the_interface_before_relaxing": "5 O"}, "electrode": {"bulk_lattice_lengths_A": [5.109, 3.329, 5.567], "atoms": 80, "thickness_between_outer_atoms_A": 12.8, "plane_at_the_interface_before_relaxing": "4 Si", "strain_in_the_plane": "+2.1% and −4.0%"}, "shortest_distance_across": "1.68 Å, from the electrode's Si to the film's O"}, "definitions": "The permittivity is along the film's normal. For a film of thickness t, 1/C per area is t/(ε ε₀) plus this one interface's inverse capacitance, and a capacitor's other interface adds its own. t counts from where the film would begin if all its atoms had the density of its middle, and each Å by which that plane is moved into the film adds 11.29/ε m²/F. A negative value only means that the film acts thinner than t. The added oxide thickness is the same quantity in Å of SiO₂. The electrode's imperfect screening is included. A small part of that, the Fermi level's rise within its bands, was worked out from its levels outside the program. Here t counts from 0.97 Å above the electrode's highest atom. Our DFT code's own output counts t from the input's dielectric_boundary, midway between the two sides, and lacks that small part, so it prints another value.", "with_relaxed_ions": {"method": "r²SCAN+rVV10, on 4×3 k-points with 0.15 eV of Gaussian smearing. A charged sheet over the film draws in 3×10¹² electrons per cm², and the values come from a straight line through the potential's change in the film. The ions relax in its field, at 0 K, with the film free along its normal and in shear but clamped in its plane. Constant forces cancel those that the first relaxation left.", "program": "Our DFT code (PAW, 500 eV)", "known_error": "The permittivity was a median of 4% from measurements at room temperature, on 39 crystals, but four of the five measured above 30 came out 18 to 110% too high. The inverse capacitance failed its check, and in trials on about 40 stacks a thicker film, a tighter relaxation or an electrode's finer k-mesh moved it by up to 0.8 m²/F, but for one that then fell into another structure.", "warnings": ["Some of these results are doubtful; see the notes after them."], "why_null": "The film is too thin or uneven for one permittivity, which varies by 22% in its middle. The inverse capacitance's own estimated error is 1.1 m²/F.", "errors_from_the_lines_bend_and_any_leak_alone": {"permittivity": 6.0, "inverse_capacitance_m2_per_F": 1.0}, "static_permittivity": null, "inverse_interface_capacitance_m2_per_F": null, "added_oxide_thickness_A": null, "notes_on_the_results": {"warnings": ["The gate stack's results may be inaccurate because the permittivity varies by 22.1% near the middle of the film. Use a thicker film of one material."]}}, "with_frozen_ions": {"method": "r²SCAN+rVV10, on 4×3 k-points with 0.15 eV of Gaussian smearing. A charged sheet over the film draws in 3×10¹² electrons per cm², and the values come from a straight line through the potential's change in the film. The ions are frozen.", "program": "Our DFT code (PAW, 500 eV)", "known_error": "The permittivity was 5% too high on average, against 36 measured crystals. This inverse capacitance wasn't compared with measurements. A k-mesh twice as fine moved it by up to 0.3 m²/F on ten electrodes. VASP repeated it within 0.5 on five of the six stacks that had a value in both codes.", "warnings": ["Some of these results are doubtful; see the notes after them."], "errors_from_the_lines_bend_and_any_leak_alone": {"permittivity": 0.05, "inverse_capacitance_m2_per_F": 0.3}, "electronic_permittivity": 4.41, "inverse_interface_capacitance_m2_per_F": -0.8, "added_oxide_thickness_A": -0.3, "notes_on_the_results": {"warnings": ["The gate stack's results may be inaccurate because the permittivity varies by 1.1% near the middle of the film. Use a thicker film of one material."]}}, "bulk_crystal": {"method": "The dielectric response of the film's bulk crystal in r²SCAN+rVV10, along the film's normal, at 0 K and in a fixed cell", "program": "our DFT code", "known_error": "Against measurements, the electronic value was 5% too high on average (41 crystals). The static one was a median of 5% off (43), but up to 60% too high where a mode is soft, and over three times too high in rutile.", "pressure_at_this_lattice_GPa": 0.3, "static_permittivity": 24.9, "electronic_permittivity": 4.42}, "structure": {"about": "As relaxed above. The first 100 atoms are the film's.", "cell_in_the_plane_A": [[0.0, 6.797], [-9.81, -3.398]], "symbols": "O La O La O O La O La O O La O La O O La O La O O La O La O O La O La O O La O La O O La O La O O La O La O O La O La O O La O La O O La O La O O La O La O O La O La O O La O La O O La O La O O La O La O O La O La O O La O La O O La O La O Si Ni Ni Si Si Ni Ni Si Si Ni Ni Si Si Ni Ni Si Si Ni Ni Si Si Ni Ni Si Si Ni Ni Si Si Ni Ni Si Si Ni Ni Si Si Ni Ni Si Si Ni Ni Si Si Ni Ni Si Si Ni Ni Si Si Ni Ni Si Si Ni Ni Si Si Ni Ni Si Si Ni Ni Si Si Ni Ni Si Si Ni Ni Si Si Ni Ni Si", "positions_A": "-7.85 2.26 43.16; -5.89 1.13 42.55; -7.85 0.00 41.05; -7.85 2.26 39.56; -5.89 1.13 38.91; -7.85 2.26 37.12; -5.89 1.13 36.46; -7.85 0.00 34.97; -7.85 2.26 33.48; -5.89 1.13 32.81; -7.85 2.25 31.03; -5.88 1.13 30.37; -7.87 -0.02 28.87; -7.86 2.25 27.41; -5.87 1.13 26.76; -7.85 2.25 25.02; -5.90 1.14 24.29; -7.75 0.51 22.51; -7.88 2.42 21.15; -5.69 1.30 20.27; -3.93 2.26 43.16; -1.97 1.13 42.55; -3.93 0.00 41.05; -3.93 2.26 39.57; -1.97 1.13 38.90; -3.93 2.26 37.12; -1.97 1.13 36.46; -3.93 -0.01 34.97; -3.93 2.26 33.48; -1.97 1.13 32.82; -3.93 2.26 31.03; -1.97 1.12 30.38; -3.90 0.00 28.88; -3.90 2.25 27.37; -1.91 1.15 26.73; -3.85 2.24 24.90; -1.95 1.06 24.25; -4.26 -0.08 22.67; -3.87 2.38 21.45; -1.91 1.25 21.72; -5.89 -1.14 43.16; -3.93 4.53 42.55; -5.89 3.39 41.05; -5.89 -1.14 39.57; -3.93 4.53 38.91; -5.89 -1.14 37.12; -3.93 4.53 36.46; -5.89 3.39 34.97; -5.89 -1.13 33.47; -3.93 4.53 32.82; -5.89 -1.13 31.03; -3.93 4.53 30.37; -5.90 3.40 28.89; -5.92 -1.15 27.38; -3.95 4.52 26.74; -5.96 -1.16 24.93; -3.96 4.55 24.28; -5.69 3.19 22.84; -6.00 -0.89 21.18; -4.16 4.55 20.48; 0.00 2.26 43.16; -7.85 -2.27 42.55; -9.81 -3.40 41.05; 0.00 2.26 39.56; -7.85 -2.27 38.90; 0.00 2.26 37.12; -7.85 -2.27 36.46; 0.00 0.00 34.97; 0.00 2.26 33.48; -7.85 -2.27 32.82; 0.00 2.26 31.04; -7.85 -2.28 30.38; -0.01 -0.01 28.89; 0.01 2.26 27.39; -7.90 -2.27 26.73; -9.79 -1.17 24.56; -7.81 -2.39 24.21; -9.79 2.95 22.70; -9.79 -0.99 21.38; -7.82 -2.14 21.74; -1.97 5.66 43.16; 0.00 4.53 42.55; -1.96 3.39 41.05; -1.97 5.66 39.56; -9.81 1.13 38.90; -1.97 5.66 37.12; 0.00 4.53 36.46; -1.97 3.39 34.97; -1.97 5.66 33.48; -0.01 4.53 32.82; -1.97 5.65 31.04; -0.01 4.52 30.38; -1.96 3.39 28.89; -1.97 5.66 27.41; -0.02 4.49 26.72; -2.01 5.69 25.00; -0.03 4.59 24.24; -2.11 3.92 22.61; -2.01 5.82 21.16; -0.15 4.57 20.31; -7.15 -2.29 6.00; -5.72 -0.59 6.38; -3.23 -0.59 7.02; -4.71 4.51 7.47; -6.48 -0.59 8.55; -8.01 -2.29 9.09; -5.54 4.51 9.75; -4.01 -0.59 10.33; -7.18 -2.29 11.30; -5.64 -0.61 11.88; -3.18 -0.60 12.54; -4.70 4.51 13.16; -6.45 -0.60 14.11; -7.99 -2.27 14.69; -5.55 4.50 15.37; -4.06 -0.58 15.97; -7.25 -2.31 17.01; -5.62 -0.86 17.69; -3.25 -0.37 18.11; -4.19 4.47 18.79; -2.25 4.51 6.00; -0.81 6.21 6.38; -8.14 2.81 7.02; -9.61 1.11 7.47; -1.57 6.21 8.55; -3.10 4.51 9.08; -0.64 4.51 9.76; -8.92 2.81 10.33; -2.27 4.51 11.30; -0.73 6.20 11.90; -8.09 2.82 12.55; -9.61 1.10 13.17; -1.57 6.18 14.12; -3.10 4.52 14.73; -0.69 4.49 15.41; -8.97 2.80 15.87; -2.14 4.48 17.28; -0.73 6.33 17.50; -8.12 2.56 17.97; -9.75 1.09 18.64; -7.15 1.11 6.00; -5.72 2.81 6.38; -3.23 2.81 7.02; -4.71 1.11 7.47; -6.48 2.81 8.55; -8.01 1.11 9.10; -5.55 1.11 9.76; -4.01 2.81 10.32; -7.17 1.11 11.32; -5.64 2.84 11.88; -3.18 2.82 12.53; -4.72 1.11 13.05; -6.47 2.83 14.10; -7.98 1.09 14.70; -5.51 1.14 15.23; -4.01 2.81 15.95; -6.86 1.04 16.97; -5.62 3.01 17.55; -3.25 2.55 18.12; -4.99 1.13 18.71; -2.25 1.11 6.00; -0.81 2.81 6.38; -8.14 -0.59 7.02; -9.61 -2.29 7.47; -1.57 2.81 8.55; -3.10 1.11 9.09; -0.64 1.11 9.77; -8.92 -0.59 10.33; -2.26 1.11 11.32; -0.73 2.82 11.90; -8.09 -0.60 12.55; -9.63 -2.28 13.13; -1.58 2.83 14.12; -3.10 1.10 14.60; -0.63 1.12 15.30; -8.95 -0.58 15.95; -2.29 1.09 16.77; -0.71 2.62 17.57; -8.12 -0.43 18.08; -9.22 -2.37 18.72"}, "run_times": ["structure search with the learned potential PET-MAD and D3 (180 atoms): 290 s on 16 vCPUs (AMD EPYC).", "r²SCAN+rVV10 relaxation of the stack in our DFT code (180 atoms): 695 s on 32 vCPUs (AMD EPYC).", "r²SCAN+rVV10 gating of the stack with frozen ions in our DFT code (180 atoms): 978 s on 32 vCPUs (AMD EPYC).", "r²SCAN+rVV10 gating of the stack with relaxed ions in our DFT code (180 atoms): 7,405 s on 60 vCPUs (Intel Xeon).", "r²SCAN+rVV10 dielectric response of the bulk crystal in our DFT code (5 atoms): 27 s on 16 vCPUs (AMD EPYC)."]}